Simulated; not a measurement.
{"material": "amorphous Ta₀.₈Hf₀.₂O₂.₀₆N₀.₂₃ on 4H-SiC", "family": "amorphous insulators on GaN and silicon carbide", "design": {"channel": "4H-SiC", "host": "Ta", "guest": "Hf", "share": 0.2, "nitrogen": 0.1}, "what": "one periodic stack of amorphous Ta₀.₈Hf₀.₂O₂.₀₆N₀.₂₃ and 4H-SiC(0001), with two interfaces", "formula": "Hf6Ta24C120H24N8O72Si120", "method": "Quenched from the melt with the learned potential PET-MAD, and partly relaxed in r²SCAN with the channel's inner planes held. The barriers use this stack's line-up, HSE06 edges for the channel, and dielectric-dependent PBE0 edges for the vibrating glass. The channel is two mirrored halves, whose backs are capped with hydrogen and face each other across a gap.", "check_against_measurements": {"summary": "Barriers for holes were compared with 18 photoemission values from three groups, mostly of simple oxides on GaN. A change of insulator within one group's values was 0.63 eV off, against 1.03 eV for predicting no change, but among the metal oxides alone it was hardly better than predicting no change. Barriers for electrons failed the same check (1.6 eV off, no better than no change), and oxynitrides, the interface's own dipole and the other properties are unchecked.", "properties": {"barrier for holes": {"bar": "missed, with an error in a change of 0.63 eV, where 0.5 was allowed and predicting no change gives 1.03", "least_change_taken_as_resolved": "0.65 eV"}}, "failed": {"barrier for electrons": "an error in a change of 1.63 eV, against a bar of 0.50 and 1.60 for predicting no change"}}, "known_limit": "Against 12 measured cases on GaN and SiC, ten of this method's conduction edges were within about 0.8 eV, as often high as low. MgO's was about 3 eV too low, and that of an oxide of Al and Ti 1.5 eV too high. So a change in the barrier for electrons between insulators was no better than predicting none.", "caveats": ["By our own rule, a cell is partly crystallised if its cations' strongest Bragg peak is over half a perfect crystal's. Glassy ones have 0.15 to 0.4 of it, and some lie between.", "The hybrid's gaps of these glasses can miss those of real films by about 2 eV either way. Silica's is 9.9 eV against a measured 8.9 (Afanas'ev and Stesmans, 2000), and MgO's barriers on GaN are 2.3 eV for holes and 0.1 for electrons, against a measured 1.2 and 2.8 (Supardan and colleagues, 2019)."], "quench_ps": 13.8, "partly_crystallised": false, "strongest_bragg_peak_of_the_cations": 0.255, "barriers_ev": {"electrons": -0.117, "holes": 2.041}, "r2scan_gap_at_one_k_point_ev": 1.738, "largest_force_left_ev_angstrom": 0.122, "structure_from_learned_potential": {"lattice_angstrom": [[9.228, 5.328, 0.0], [-9.228, 5.328, 0.0], [0.0, 0.0, 46.057]], "sites_fractional": [["Si", 0.0033, 0.5036, 0.5941], ["Si", 0.167, 0.8329, 0.5943], ["Si", 0.004, 0.0023, 0.5933], ["Si", 0.1664, 0.3321, 0.5951], ["Si", 0.334, 0.669, 0.5947], ["Si", 0.3335, 0.1681, 0.595], ["Si", 0.5037, 0.5001, 0.596], ["Si", 0.6703, 0.8379, 0.5945], ["Si", 0.5042, 0.0015, 0.5965], ["Si", 0.6648, 0.3337, 0.5957], ["Si", 0.8349, 0.6703, 0.5952], ["Si", 0.8386, 0.1731, 0.5955], ["C", 0.1677, 0.6681, 0.5802], ["C", 0.3361, 0.0016, 0.5825], ["C", 0.1691, 0.1686, 0.5807], ["C", 0.3352, 0.5003, 0.5828], ["C", 0.5016, 0.8356, 0.5816], ["C", 0.4998, 0.3331, 0.5811], ["C", 0.6675, 0.6676, 0.5815], ["C", 0.838, 0.0058, 0.5811], ["C", 0.6689, 0.1684, 0.5823], ["C", 0.8337, 0.5014, 0.5824], ["C", 0.0014, 0.8344, 0.5807], ["C", 0.0036, 0.3373, 0.5809], ["Si", 0.1667, 0.6667, 0.5399], ["Si", 0.3342, 0.0004, 0.5408], ["Si", 0.1672, 0.1672, 0.54], ["Si", 0.3338, 0.5, 0.541], ["Si", 0.5001, 0.8339, 0.5406], ["Si", 0.4998, 0.3332, 0.5405], ["Si", 0.6665, 0.6664, 0.5406], ["Si", 0.8341, 0.0013, 0.5403], ["Si", 0.6668, 0.1667, 0.5409], ["Si", 0.833, 0.5002, 0.5408], ["Si", 0.9999, 0.8332, 0.5401], ["Si", 0.0007, 0.3339, 0.5402], ["C", 0.1667, 0.5, 0.5268], ["C", 0.3333, 0.8333, 0.5268], ["C", 0.1667, 1.0, 0.5268], ["C", 0.3333, 0.3333, 0.5268], ["C", 0.5, 0.6667, 0.5268], ["C", 0.5, 0.1667, 0.5268], ["C", 0.6667, 0.5, 0.5268], ["C", 0.8333, 0.8333, 0.5268], ["C", 0.6667, 1.0, 0.5268], ["C", 0.8333, 0.3333, 0.5268], ["C", 0.0, 0.6667, 0.5268], ["C", 0.0, 0.1667, 0.5268], ["Si", 0.1667, 0.5, 0.4857], ["Si", 0.3333, 0.8333, 0.4857], ["Si", 0.1667, 1.0, 0.4857], ["Si", 0.3333, 0.3333, 0.4857], ["Si", 0.5, 0.6667, 0.4857], ["Si", 0.5, 0.1667, 0.4857], ["Si", 0.6667, 0.5, 0.4857], ["Si", 0.8333, 0.8333, 0.4857], ["Si", 0.6667, 1.0, 0.4857], ["Si", 0.8333, 0.3333, 0.4857], ["Si", 0.0, 0.6667, 0.4857], ["Si", 0.0, 0.1667, 0.4857], ["C", 0.1667, 0.6667, 0.472], ["C", 0.3333, 0.0, 0.472], ["C", 0.1667, 0.1667, 0.472], ["C", 0.3333, 0.5, 0.472], ["C", 0.5, 0.8333, 0.472], ["C", 0.5, 0.3333, 0.472], ["C", 0.6667, 0.6667, 0.472], ["C", 0.8333, 0.0, 0.472], ["C", 0.6667, 0.1667, 0.472], ["C", 0.8333, 0.5, 0.472], ["C", 0.0, 0.8333, 0.472], ["C", 0.0, 0.3333, 0.472], ["Si", 0.1667, 0.6667, 0.431], ["Si", 0.3333, 0.0, 0.431], ["Si", 0.1667, 0.1667, 0.431], ["Si", 0.3333, 0.5, 0.431], ["Si", 0.5, 0.8333, 0.431], ["Si", 0.5, 0.3333, 0.431], ["Si", 0.6667, 0.6667, 0.431], ["Si", 0.8333, 0.0, 0.431], ["Si", 0.6667, 0.1667, 0.431], ["Si", 0.8333, 0.5, 0.431], ["Si", 0.0, 0.8333, 0.431], ["Si", 0.0, 0.3333, 0.431], ["C", 1.0, 0.5, 0.4175], ["C", 0.1667, 0.8333, 0.4175], ["C", 0.0, 0.0, 0.4175], ["C", 0.1667, 0.3333, 0.4175], ["C", 0.3333, 0.6667, 0.4175], ["C", 0.3333, 0.1667, 0.4175], ["C", 0.5, 0.5, 0.4175], ["C", 0.6667, 0.8333, 0.4175], ["C", 0.5, 1.0, 0.4175], ["C", 0.6667, 0.3333, 0.4175], ["C", 0.8333, 0.6667, 0.4175], ["C", 0.8333, 0.1667, 0.4175], ["Si", 1.0, 0.5, 0.3763], ["Si", 0.1667, 0.8333, 0.3763], ["Si", 0.0, 0.0, 0.3763], ["Si", 0.1667, 0.3333, 0.3763], ["Si", 0.3333, 0.6667, 0.3763], ["Si", 0.3333, 0.1667, 0.3763], ["Si", 0.5, 0.5, 0.3763], ["Si", 0.6667, 0.8333, 0.3763], ["Si", 0.5, 1.0, 0.3763], ["Si", 0.6667, 0.3333, 0.3763], ["Si", 0.8333, 0.6667, 0.3763], ["Si", 0.8333, 0.1667, 0.3763], ["C", 0.1667, 0.6667, 0.3626], ["C", 0.3333, 0.0, 0.3626], ["C", 0.1667, 0.1667, 0.3626], ["C", 0.3333, 0.5, 0.3626], ["C", 0.5, 0.8333, 0.3626], ["C", 0.5, 0.3333, 0.3626], ["C", 0.6667, 0.6667, 0.3626], ["C", 0.8333, 0.0, 0.3626], ["C", 0.6667, 0.1667, 0.3626], ["C", 0.8333, 0.5, 0.3626], ["C", 0.0, 0.8333, 0.3626], ["C", 0.0, 0.3333, 0.3626], ["H", 0.1667, 0.6667, 0.3394], ["H", 0.3333, 0.0, 0.3394], ["H", 0.1667, 0.1667, 0.3394], ["H", 0.3333, 0.5, 0.3394], ["H", 0.5, 0.8333, 0.3394], ["H", 0.5, 0.3333, 0.3394], ["H", 0.6667, 0.6667, 0.3394], ["H", 0.8333, 0.0, 0.3394], ["H", 0.6667, 0.1667, 0.3394], ["H", 0.8333, 0.5, 0.3394], ["H", 0.0, 0.8333, 0.3394], ["H", 0.0, 0.3333, 0.3394], ["Si", 0.9964, 0.5018, 0.9998], ["Si", 0.1648, 0.8343, 0.9998], ["Si", 0.999, 0.0021, 0.9999], ["Si", 0.1656, 0.3347, 0.9999], ["Si", 0.334, 0.6666, 0.9987], ["Si", 0.3367, 0.1708, 0.9998], ["Si", 0.4996, 0.5055, 0.0005], ["Si", 0.667, 0.8338, 0.9999], ["Si", 0.4974, 0.9978, 0.0003], ["Si", 0.6673, 0.3375, 0.0018], ["Si", 0.8309, 0.67, 0.9995], ["Si", 0.8317, 0.1707, 0.9995], ["C", 0.1665, 0.6669, 0.0129], ["C", 0.3324, 0.0017, 0.0134], ["C", 0.1677, 0.1681, 0.0131], ["C", 0.3308, 0.5009, 0.0137], ["C", 0.4996, 0.8326, 0.0135], ["C", 0.5004, 0.3373, 0.0137], ["C", 0.6667, 0.6692, 0.0143], ["C", 0.8325, 0.0037, 0.0131], ["C", 0.6644, 0.1669, 0.0135], ["C", 0.8331, 0.5044, 0.0143], ["C", 0.9992, 0.8358, 0.0135], ["C", 0.9984, 0.3355, 0.0134], ["Si", 0.1667, 0.6664, 0.0542], ["Si", 0.3329, 0.0002, 0.0545], ["Si", 0.167, 0.1667, 0.0544], ["Si", 0.3327, 0.5004, 0.0545], ["Si", 0.4998, 0.8328, 0.0544], ["Si", 0.4999, 0.3341, 0.0547], ["Si", 0.6669, 0.6672, 0.0548], ["Si", 0.8331, 0.0007, 0.0544], ["Si", 0.6664, 0.1663, 0.0546], ["Si", 0.8336, 0.5013, 0.0549], ["Si", 0.9998, 0.8337, 0.0544], ["Si", 0.9998, 0.3338, 0.0544], ["C", 0.1667, 0.5, 0.0682], ["C", 0.3333, 0.8333, 0.0682], ["C", 0.1667, 1.0, 0.0682], ["C", 0.3333, 0.3333, 0.0682], ["C", 0.5, 0.6667, 0.0682], ["C", 0.5, 0.1667, 0.0682], ["C", 0.6667, 0.5, 0.0682], ["C", 0.8333, 0.8333, 0.0682], ["C", 0.6667, 1.0, 0.0682], ["C", 0.8333, 0.3333, 0.0682], ["C", 0.0, 0.6667, 0.0682], ["C", 0.0, 0.1667, 0.0682], ["Si", 0.1667, 0.5, 0.1093], ["Si", 0.3333, 0.8333, 0.1093], ["Si", 0.1667, 1.0, 0.1093], ["Si", 0.3333, 0.3333, 0.1093], ["Si", 0.5, 0.6667, 0.1093], ["Si", 0.5, 0.1667, 0.1093], ["Si", 0.6667, 0.5, 0.1093], ["Si", 0.8333, 0.8333, 0.1093], ["Si", 0.6667, 1.0, 0.1093], ["Si", 0.8333, 0.3333, 0.1093], ["Si", 0.0, 0.6667, 0.1093], ["Si", 0.0, 0.1667, 0.1093], ["C", 0.1667, 0.6667, 0.123], ["C", 0.3333, 0.0, 0.123], ["C", 0.1667, 0.1667, 0.123], ["C", 0.3333, 0.5, 0.123], ["C", 0.5, 0.8333, 0.123], ["C", 0.5, 0.3333, 0.123], ["C", 0.6667, 0.6667, 0.123], ["C", 0.8333, 0.0, 0.123], ["C", 0.6667, 0.1667, 0.123], ["C", 0.8333, 0.5, 0.123], ["C", 0.0, 0.8333, 0.123], ["C", 0.0, 0.3333, 0.123], ["Si", 0.1667, 0.6667, 0.164], ["Si", 0.3333, 0.0, 0.164], ["Si", 0.1667, 0.1667, 0.164], ["Si", 0.3333, 0.5, 0.164], ["Si", 0.5, 0.8333, 0.164], ["Si", 0.5, 0.3333, 0.164], ["Si", 0.6667, 0.6667, 0.164], ["Si", 0.8333, 0.0, 0.164], ["Si", 0.6667, 0.1667, 0.164], ["Si", 0.8333, 0.5, 0.164], ["Si", 0.0, 0.8333, 0.164], ["Si", 0.0, 0.3333, 0.164], ["C", 1.0, 0.5, 0.1776], ["C", 0.1667, 0.8333, 0.1776], ["C", 0.0, 0.0, 0.1776], ["C", 0.1667, 0.3333, 0.1776], ["C", 0.3333, 0.6667, 0.1776], ["C", 0.3333, 0.1667, 0.1776], ["C", 0.5, 0.5, 0.1776], ["C", 0.6667, 0.8333, 0.1776], ["C", 0.5, 1.0, 0.1776], ["C", 0.6667, 0.3333, 0.1776], ["C", 0.8333, 0.6667, 0.1776], ["C", 0.8333, 0.1667, 0.1776], ["Si", 1.0, 0.5, 0.2187], ["Si", 0.1667, 0.8333, 0.2187], ["Si", 0.0, 0.0, 0.2187], ["Si", 0.1667, 0.3333, 0.2187], ["Si", 0.3333, 0.6667, 0.2187], ["Si", 0.3333, 0.1667, 0.2187], ["Si", 0.5, 0.5, 0.2187], ["Si", 0.6667, 0.8333, 0.2187], ["Si", 0.5, 1.0, 0.2187], ["Si", 0.6667, 0.3333, 0.2187], ["Si", 0.8333, 0.6667, 0.2187], ["Si", 0.8333, 0.1667, 0.2187], ["C", 0.1667, 0.6667, 0.2324], ["C", 0.3333, 0.0, 0.2324], ["C", 0.1667, 0.1667, 0.2324], ["C", 0.3333, 0.5, 0.2324], ["C", 0.5, 0.8333, 0.2324], ["C", 0.5, 0.3333, 0.2324], ["C", 0.6667, 0.6667, 0.2324], ["C", 0.8333, 0.0, 0.2324], ["C", 0.6667, 0.1667, 0.2324], ["C", 0.8333, 0.5, 0.2324], ["C", 0.0, 0.8333, 0.2324], ["C", 0.0, 0.3333, 0.2324], ["H", 0.1667, 0.6667, 0.2556], ["H", 0.3333, 0.0, 0.2556], ["H", 0.1667, 0.1667, 0.2556], ["H", 0.3333, 0.5, 0.2556], ["H", 0.5, 0.8333, 0.2556], ["H", 0.5, 0.3333, 0.2556], ["H", 0.6667, 0.6667, 0.2556], ["H", 0.8333, 0.0, 0.2556], ["H", 0.6667, 0.1667, 0.2556], ["H", 0.8333, 0.5, 0.2556], ["H", 0.0, 0.8333, 0.2556], ["H", 0.0, 0.3333, 0.2556], ["O", 0.3363, 0.3105, 0.6748], ["O", 0.6691, 0.3967, 0.8547], ["O", 0.5726, 0.3352, 0.7973], ["Ta", 0.5154, 0.347, 0.6593], ["O", 0.0409, 0.3128, 0.7693], ["O", 0.8436, 0.6897, 0.6307], ["O", 0.9735, 0.5328, 0.752], ["N", 0.1633, 0.8224, 0.9627], ["N", 0.0228, 0.0869, 0.7378], ["O", 0.0685, 0.1511, 0.8654], ["O", 0.902, 0.5013, 0.9127], ["Ta", 0.1574, 0.1472, 0.6598], ["O", 0.5121, 0.1778, 0.6775], ["O", 0.1475, 0.3092, 0.631], ["Ta", 0.9101, 0.1741, 0.851], ["O", 0.0424, 0.3811, 0.86], ["Hf", 0.4075, 0.3546, 0.7857], ["Ta", 0.0048, 0.4507, 0.7841], ["O", 0.3226, 0.1739, 0.6311], ["O", 0.2662, 0.7118, 0.7382], ["O", 0.0642, 0.7119, 0.6857], ["O", 0.1134, 0.6493, 0.8651], ["Ta", 0.2194, 0.1286, 0.8509], ["N", 0.6262, 0.2403, 0.9136], ["Ta", 0.0034, 0.3509, 0.6574], ["Ta", 0.5262, 0.0122, 0.6738], ["O", 0.3058, 0.8389, 0.8192], ["O", 0.4755, 0.728, 0.8484], ["O", 0.9484, 0.6346, 0.8131], ["Ta", 0.5903, 0.1951, 0.8748], ["O", 0.9733, 0.4983, 0.9641], ["O", 0.396, 0.1866, 0.8729], ["Ta", 0.6745, 0.6156, 0.717], ["O", 0.6821, 0.3399, 0.9665], ["O", 0.3576, 0.1849, 0.9642], ["Ta", 0.0858, 0.4937, 0.8948], ["O", 0.1603, 0.9063, 0.7464], ["O", 0.8203, 0.8924, 0.7804], ["O", 0.6259, 0.4579, 0.6923], ["Ta", 0.3344, 0.8526, 0.9376], ["O", 0.4971, 0.5214, 0.9659], ["Hf", 0.0307, 0.1716, 0.9357], ["O", 0.9611, 0.3051, 0.9154], ["Ta", 0.5875, 0.847, 0.8802], ["O", 0.8313, 0.3624, 0.8039], ["O", 0.9546, 0.8029, 0.9133], ["O", 0.3367, 0.2409, 0.7491], ["Ta", 0.8172, 0.8287, 0.6529], ["O", 0.1498, 0.5216, 0.6759], ["O", 0.3186, 0.6735, 0.6295], ["O", 0.5849, 0.531, 0.755], ["O", 0.4488, 0.4025, 0.9164], ["O", 0.9891, 0.0066, 0.9644], ["Hf", 0.8776, 0.1111, 0.7035], ["O", 0.8598, 0.204, 0.6306], ["O", 0.3447, 0.0049, 0.9165], ["Ta", 0.9931, 0.6879, 0.9384], ["O", 0.171, 0.5741, 0.8066], ["O", 0.4483, 0.7923, 0.913], ["O", 0.7775, 0.089, 0.7445], ["O", 0.6469, 0.3326, 0.6309], ["O", 0.2524, 0.4959, 0.9059], ["Ta", 0.7336, 0.4697, 0.8186], ["Hf", 0.0709, 0.7109, 0.7274], ["Ta", 0.8029, 0.3279, 0.9379], ["O", 0.5119, 0.4846, 0.6313], ["O", 0.0761, 0.2459, 0.6818], ["O", 0.156, 0.3246, 0.9647], ["O", 0.8353, 0.1899, 0.9633], ["O", 0.1885, 0.1552, 0.916], ["O", 0.1656, 0.6835, 0.9179], ["O", 0.0156, 0.5083, 0.6304], ["Ta", 0.1168, 0.7528, 0.8341], ["O", 0.6747, 0.828, 0.9645], ["Hf", 0.441, 0.5867, 0.9305], ["O", 0.9421, 0.99, 0.6789], ["Hf", 0.6324, 0.7078, 0.7802], ["N", 0.6933, 0.854, 0.6306], ["O", 0.6899, 0.7261, 0.684], ["Ta", 0.3798, 0.2092, 0.9236], ["N", 0.6366, 0.7222, 0.9062], ["O", 0.3565, 0.8317, 0.6782], ["O", 0.514, 0.0056, 0.6324], ["O", 0.7679, 0.9755, 0.8628], ["Ta", 0.9087, 0.0896, 0.7701], ["Ta", 0.1911, 0.0783, 0.7302], ["O", 0.2023, 0.0486, 0.6902], ["O", 0.6908, 0.0025, 0.6827], ["Ta", 0.1921, 0.6979, 0.6571], ["O", 0.9125, 0.1448, 0.812], ["O", 0.0187, 0.0026, 0.6293], ["O", 0.7646, 0.2212, 0.8583], ["N", 0.509, 0.8262, 0.7832], ["N", 0.2677, 0.2186, 0.8158], ["O", 0.5296, 0.9932, 0.8736], ["O", 0.8504, 0.0048, 0.9183], ["O", 0.4145, 0.5504, 0.7972], ["O", 0.118, 0.922, 0.8453], ["N", 0.8397, 0.6837, 0.9623], ["Ta", 0.7969, 0.8207, 0.9331], ["Ta", 0.3792, 0.7044, 0.8124], ["O", 0.3446, 0.672, 0.9628], ["O", 0.163, 0.8187, 0.6295], ["O", 0.8626, 0.6929, 0.7276], ["O", 0.8717, 0.2876, 0.688], ["O", 0.5023, 0.9892, 0.7211], ["Ta", 0.4641, 0.8278, 0.7412], ["O", 0.6908, 0.6192, 0.812], ["O", 0.5873, 0.7463, 0.7339], ["O", 0.4811, 0.9793, 0.9651]]}, "structure_after_r2scan": {"lattice_angstrom": [[9.228, 5.328, 0.0], [-9.228, 5.328, 0.0], [0.0, 0.0, 46.057]], "sites_fractional": [["Si", 0.0021, 0.5019, 0.594], ["Si", 0.166, 0.831, 0.5942], ["Si", 0.0033, 0.0002, 0.5931], ["Si", 0.165, 0.3302, 0.595], ["Si", 0.3332, 0.6673, 0.5947], ["Si", 0.3321, 0.1662, 0.5948], ["Si", 0.5022, 0.4981, 0.5958], ["Si", 0.6694, 0.8355, 0.5948], ["Si", 0.5031, 0.9997, 0.5964], ["Si", 0.6635, 0.3315, 0.5954], ["Si", 0.834, 0.6683, 0.5948], ["Si", 0.8371, 0.1715, 0.5953], ["C", 0.167, 0.6665, 0.5803], ["C", 0.3351, 0.0, 0.5826], ["C", 0.168, 0.1671, 0.5808], ["C", 0.334, 0.4987, 0.5829], ["C", 0.5009, 0.8338, 0.5817], ["C", 0.4986, 0.3315, 0.581], ["C", 0.6663, 0.6657, 0.5815], ["C", 0.8369, 0.0041, 0.5813], ["C", 0.6677, 0.1667, 0.5822], ["C", 0.8328, 0.4996, 0.5824], ["C", 0.0008, 0.8328, 0.5806], ["C", 0.0026, 0.3359, 0.5809], ["Si", 0.1666, 0.6665, 0.5399], ["Si", 0.334, 0.0001, 0.5408], ["Si", 0.167, 0.167, 0.54], ["Si", 0.3334, 0.4995, 0.5409], ["Si", 0.5001, 0.8335, 0.5406], ["Si", 0.4995, 0.3328, 0.5404], ["Si", 0.6662, 0.6661, 0.5406], ["Si", 0.8339, 0.001, 0.5404], ["Si", 0.6666, 0.1663, 0.5408], ["Si", 0.8329, 0.4998, 0.5407], ["Si", 0.9999, 0.8329, 0.54], ["Si", 0.0006, 0.3338, 0.5402], ["C", 0.1667, 0.5, 0.5268], ["C", 0.3333, 0.8333, 0.5268], ["C", 0.1667, 1.0, 0.5268], ["C", 0.3333, 0.3333, 0.5268], ["C", 0.5, 0.6667, 0.5268], ["C", 0.5, 0.1667, 0.5268], ["C", 0.6667, 0.5, 0.5268], ["C", 0.8333, 0.8333, 0.5268], ["C", 0.6667, 1.0, 0.5268], ["C", 0.8333, 0.3333, 0.5268], ["C", 0.0, 0.6667, 0.5268], ["C", 0.0, 0.1667, 0.5268], ["Si", 0.1667, 0.5, 0.4857], ["Si", 0.3333, 0.8333, 0.4857], ["Si", 0.1667, 1.0, 0.4857], ["Si", 0.3333, 0.3333, 0.4857], ["Si", 0.5, 0.6667, 0.4857], ["Si", 0.5, 0.1667, 0.4857], ["Si", 0.6667, 0.5, 0.4857], ["Si", 0.8333, 0.8333, 0.4857], ["Si", 0.6667, 1.0, 0.4857], ["Si", 0.8333, 0.3333, 0.4857], ["Si", 0.0, 0.6667, 0.4857], ["Si", 0.0, 0.1667, 0.4857], ["C", 0.1667, 0.6667, 0.472], ["C", 0.3333, 0.0, 0.472], ["C", 0.1667, 0.1667, 0.472], ["C", 0.3333, 0.5, 0.472], ["C", 0.5, 0.8333, 0.472], ["C", 0.5, 0.3333, 0.472], ["C", 0.6667, 0.6667, 0.472], ["C", 0.8333, 0.0, 0.472], ["C", 0.6667, 0.1667, 0.472], ["C", 0.8333, 0.5, 0.472], ["C", 0.0, 0.8333, 0.472], ["C", 0.0, 0.3333, 0.472], ["Si", 0.1667, 0.6667, 0.431], ["Si", 0.3333, 0.0, 0.431], ["Si", 0.1667, 0.1667, 0.431], ["Si", 0.3333, 0.5, 0.431], ["Si", 0.5, 0.8333, 0.431], ["Si", 0.5, 0.3333, 0.431], ["Si", 0.6667, 0.6667, 0.431], ["Si", 0.8333, 0.0, 0.431], ["Si", 0.6667, 0.1667, 0.431], ["Si", 0.8333, 0.5, 0.431], ["Si", 0.0, 0.8333, 0.431], ["Si", 0.0, 0.3333, 0.431], ["C", 1.0, 0.5, 0.4175], ["C", 0.1667, 0.8333, 0.4175], ["C", 0.0, 0.0, 0.4175], ["C", 0.1667, 0.3333, 0.4175], ["C", 0.3333, 0.6667, 0.4175], ["C", 0.3333, 0.1667, 0.4175], ["C", 0.5, 0.5, 0.4175], ["C", 0.6667, 0.8333, 0.4175], ["C", 0.5, 1.0, 0.4175], ["C", 0.6667, 0.3333, 0.4175], ["C", 0.8333, 0.6667, 0.4175], ["C", 0.8333, 0.1667, 0.4175], ["Si", 1.0, 0.5, 0.3763], ["Si", 0.1667, 0.8333, 0.3763], ["Si", 0.0, 0.0, 0.3763], ["Si", 0.1667, 0.3333, 0.3763], ["Si", 0.3333, 0.6667, 0.3763], ["Si", 0.3333, 0.1667, 0.3763], ["Si", 0.5, 0.5, 0.3763], ["Si", 0.6667, 0.8333, 0.3763], ["Si", 0.5, 1.0, 0.3763], ["Si", 0.6667, 0.3333, 0.3763], ["Si", 0.8333, 0.6667, 0.3763], ["Si", 0.8333, 0.1667, 0.3763], ["C", 0.1667, 0.6667, 0.3626], ["C", 0.3333, 0.0, 0.3626], ["C", 0.1667, 0.1667, 0.3626], ["C", 0.3333, 0.5, 0.3626], ["C", 0.5, 0.8333, 0.3626], ["C", 0.5, 0.3333, 0.3626], ["C", 0.6667, 0.6667, 0.3626], ["C", 0.8333, 0.0, 0.3626], ["C", 0.6667, 0.1667, 0.3626], ["C", 0.8333, 0.5, 0.3626], ["C", 0.0, 0.8333, 0.3626], ["C", 0.0, 0.3333, 0.3626], ["H", 0.1667, 0.6667, 0.3394], ["H", 0.3333, 0.0, 0.3394], ["H", 0.1667, 0.1667, 0.3394], ["H", 0.3333, 0.5, 0.3394], ["H", 0.5, 0.8333, 0.3394], ["H", 0.5, 0.3333, 0.3394], ["H", 0.6667, 0.6667, 0.3394], ["H", 0.8333, 0.0, 0.3394], ["H", 0.6667, 0.1667, 0.3394], ["H", 0.8333, 0.5, 0.3394], ["H", 0.0, 0.8333, 0.3394], ["H", 0.0, 0.3333, 0.3394], ["Si", 0.9955, 0.4989, 0.0001], ["Si", 0.1642, 0.8312, 0.9996], ["Si", 0.9984, 0.9995, 0.0003], ["Si", 0.1653, 0.3324, 0.9999], ["Si", 0.3329, 0.6636, 0.999], ["Si", 0.3352, 0.1678, 0.9999], ["Si", 0.499, 0.5024, 0.0006], ["Si", 0.6664, 0.831, 0.0001], ["Si", 0.4963, 0.9946, 0.0003], ["Si", 0.6661, 0.3343, 0.0018], ["Si", 0.8305, 0.6669, 0.9999], ["Si", 0.8312, 0.1676, 1.0], ["C", 0.1657, 0.6644, 0.0129], ["C", 0.3318, 0.9993, 0.0132], ["C", 0.167, 0.166, 0.0132], ["C", 0.3305, 0.4984, 0.0137], ["C", 0.4993, 0.8304, 0.0134], ["C", 0.4996, 0.3346, 0.0136], ["C", 0.666, 0.6665, 0.0143], ["C", 0.8318, 0.0011, 0.0133], ["C", 0.6634, 0.164, 0.0133], ["C", 0.8319, 0.5011, 0.0143], ["C", 0.9991, 0.8335, 0.0135], ["C", 0.9982, 0.3333, 0.0133], ["Si", 0.1665, 0.6658, 0.0542], ["Si", 0.3326, 0.9996, 0.0544], ["Si", 0.1669, 0.1664, 0.0544], ["Si", 0.3325, 0.4999, 0.0545], ["Si", 0.4998, 0.8323, 0.0544], ["Si", 0.4998, 0.3336, 0.0547], ["Si", 0.6667, 0.6666, 0.0548], ["Si", 0.8328, 0.0002, 0.0545], ["Si", 0.666, 0.1656, 0.0546], ["Si", 0.8332, 0.5006, 0.0549], ["Si", 1.0, 0.8333, 0.0545], ["Si", 0.9998, 0.3335, 0.0545], ["C", 0.1667, 0.5, 0.0682], ["C", 0.3333, 0.8333, 0.0682], ["C", 0.1667, 1.0, 0.0682], ["C", 0.3333, 0.3333, 0.0682], ["C", 0.5, 0.6667, 0.0682], ["C", 0.5, 0.1667, 0.0682], ["C", 0.6667, 0.5, 0.0682], ["C", 0.8333, 0.8333, 0.0682], ["C", 0.6667, 1.0, 0.0682], ["C", 0.8333, 0.3333, 0.0682], ["C", 0.0, 0.6667, 0.0682], ["C", 0.0, 0.1667, 0.0682], ["Si", 0.1667, 0.5, 0.1093], ["Si", 0.3333, 0.8333, 0.1093], ["Si", 0.1667, 1.0, 0.1093], ["Si", 0.3333, 0.3333, 0.1093], ["Si", 0.5, 0.6667, 0.1093], ["Si", 0.5, 0.1667, 0.1093], ["Si", 0.6667, 0.5, 0.1093], ["Si", 0.8333, 0.8333, 0.1093], ["Si", 0.6667, 1.0, 0.1093], ["Si", 0.8333, 0.3333, 0.1093], ["Si", 0.0, 0.6667, 0.1093], ["Si", 0.0, 0.1667, 0.1093], ["C", 0.1667, 0.6667, 0.123], ["C", 0.3333, 0.0, 0.123], ["C", 0.1667, 0.1667, 0.123], ["C", 0.3333, 0.5, 0.123], ["C", 0.5, 0.8333, 0.123], ["C", 0.5, 0.3333, 0.123], ["C", 0.6667, 0.6667, 0.123], ["C", 0.8333, 0.0, 0.123], ["C", 0.6667, 0.1667, 0.123], ["C", 0.8333, 0.5, 0.123], ["C", 0.0, 0.8333, 0.123], ["C", 0.0, 0.3333, 0.123], ["Si", 0.1667, 0.6667, 0.164], ["Si", 0.3333, 0.0, 0.164], ["Si", 0.1667, 0.1667, 0.164], ["Si", 0.3333, 0.5, 0.164], ["Si", 0.5, 0.8333, 0.164], ["Si", 0.5, 0.3333, 0.164], ["Si", 0.6667, 0.6667, 0.164], ["Si", 0.8333, 0.0, 0.164], ["Si", 0.6667, 0.1667, 0.164], ["Si", 0.8333, 0.5, 0.164], ["Si", 0.0, 0.8333, 0.164], ["Si", 0.0, 0.3333, 0.164], ["C", 1.0, 0.5, 0.1776], ["C", 0.1667, 0.8333, 0.1776], ["C", 0.0, 0.0, 0.1776], ["C", 0.1667, 0.3333, 0.1776], ["C", 0.3333, 0.6667, 0.1776], ["C", 0.3333, 0.1667, 0.1776], ["C", 0.5, 0.5, 0.1776], ["C", 0.6667, 0.8333, 0.1776], ["C", 0.5, 1.0, 0.1776], ["C", 0.6667, 0.3333, 0.1776], ["C", 0.8333, 0.6667, 0.1776], ["C", 0.8333, 0.1667, 0.1776], ["Si", 1.0, 0.5, 0.2187], ["Si", 0.1667, 0.8333, 0.2187], ["Si", 0.0, 0.0, 0.2187], ["Si", 0.1667, 0.3333, 0.2187], ["Si", 0.3333, 0.6667, 0.2187], ["Si", 0.3333, 0.1667, 0.2187], ["Si", 0.5, 0.5, 0.2187], ["Si", 0.6667, 0.8333, 0.2187], ["Si", 0.5, 1.0, 0.2187], ["Si", 0.6667, 0.3333, 0.2187], ["Si", 0.8333, 0.6667, 0.2187], ["Si", 0.8333, 0.1667, 0.2187], ["C", 0.1667, 0.6667, 0.2324], ["C", 0.3333, 0.0, 0.2324], ["C", 0.1667, 0.1667, 0.2324], ["C", 0.3333, 0.5, 0.2324], ["C", 0.5, 0.8333, 0.2324], ["C", 0.5, 0.3333, 0.2324], ["C", 0.6667, 0.6667, 0.2324], ["C", 0.8333, 0.0, 0.2324], ["C", 0.6667, 0.1667, 0.2324], ["C", 0.8333, 0.5, 0.2324], ["C", 0.0, 0.8333, 0.2324], ["C", 0.0, 0.3333, 0.2324], ["H", 0.1667, 0.6667, 0.2556], ["H", 0.3333, 0.0, 0.2556], ["H", 0.1667, 0.1667, 0.2556], ["H", 0.3333, 0.5, 0.2556], ["H", 0.5, 0.8333, 0.2556], ["H", 0.5, 0.3333, 0.2556], ["H", 0.6667, 0.6667, 0.2556], ["H", 0.8333, 0.0, 0.2556], ["H", 0.6667, 0.1667, 0.2556], ["H", 0.8333, 0.5, 0.2556], ["H", 0.0, 0.8333, 0.2556], ["H", 0.0, 0.3333, 0.2556], ["O", 0.3317, 0.3039, 0.6752], ["O", 0.6595, 0.3736, 0.8529], ["O", 0.5612, 0.313, 0.7953], ["Ta", 0.5089, 0.3388, 0.6582], ["O", 0.0409, 0.3001, 0.7723], ["O", 0.8425, 0.6865, 0.6305], ["O", 0.9727, 0.5096, 0.7504], ["N", 0.1626, 0.8139, 0.9624], ["N", 0.0193, 0.0759, 0.7375], ["O", 0.0671, 0.1316, 0.8644], ["O", 0.8979, 0.4922, 0.9127], ["Ta", 0.1531, 0.1441, 0.6603], ["O", 0.5056, 0.17, 0.6773], ["O", 0.1437, 0.3048, 0.6312], ["Ta", 0.9073, 0.1577, 0.8516], ["O", 0.0392, 0.3652, 0.8602], ["Hf", 0.398, 0.338, 0.785], ["Ta", 0.9971, 0.437, 0.7846], ["O", 0.3214, 0.1718, 0.6311], ["O", 0.2629, 0.6994, 0.7376], ["O", 0.0607, 0.7044, 0.6856], ["O", 0.0946, 0.6305, 0.8644], ["Ta", 0.2115, 0.1024, 0.8491], ["N", 0.6288, 0.2291, 0.9131], ["Ta", 0.0009, 0.3474, 0.6573], ["Ta", 0.5237, 0.0069, 0.6737], ["O", 0.3091, 0.826, 0.8211], ["O", 0.479, 0.7125, 0.8478], ["O", 0.9417, 0.604, 0.8095], ["Ta", 0.5838, 0.1768, 0.8747], ["O", 0.9717, 0.4939, 0.9641], ["O", 0.3858, 0.165, 0.872], ["Ta", 0.6715, 0.6049, 0.7163], ["O", 0.6792, 0.3344, 0.9662], ["O", 0.3517, 0.1778, 0.964], ["Ta", 0.0797, 0.4827, 0.8949], ["O", 0.1515, 0.888, 0.7461], ["O", 0.8128, 0.8755, 0.7787], ["O", 0.6216, 0.4506, 0.691], ["Ta", 0.3346, 0.8426, 0.9378], ["O", 0.4968, 0.5158, 0.9658], ["Hf", 0.0256, 0.1655, 0.9368], ["O", 0.9573, 0.2968, 0.9156], ["Ta", 0.5852, 0.8309, 0.8803], ["O", 0.8166, 0.3339, 0.8018], ["O", 0.9513, 0.7943, 0.9133], ["O", 0.3314, 0.2248, 0.7485], ["Ta", 0.8206, 0.8277, 0.6523], ["O", 0.1493, 0.5176, 0.6757], ["O", 0.3186, 0.6707, 0.6297], ["O", 0.5788, 0.5169, 0.7539], ["O", 0.4439, 0.3896, 0.916], ["O", 0.9893, 0.0028, 0.9647], ["Hf", 0.875, 0.1086, 0.7039], ["O", 0.8567, 0.2014, 0.6306], ["O", 0.3462, 0.9965, 0.9165], ["Ta", 0.9912, 0.6804, 0.9385], ["O", 0.1661, 0.5688, 0.8069], ["O", 0.4445, 0.7781, 0.9129], ["O", 0.7778, 0.0843, 0.7451], ["O", 0.6439, 0.3274, 0.6307], ["O", 0.2467, 0.4851, 0.9058], ["Ta", 0.7223, 0.4435, 0.8166], ["Hf", 0.0633, 0.6927, 0.7271], ["Ta", 0.8002, 0.3202, 0.9383], ["O", 0.5083, 0.4807, 0.6313], ["O", 0.0742, 0.2447, 0.6823], ["O", 0.157, 0.3224, 0.9645], ["O", 0.8359, 0.1837, 0.9634], ["O", 0.1791, 0.144, 0.9161], ["O", 0.1626, 0.6742, 0.9173], ["O", 0.0146, 0.5067, 0.6304], ["Ta", 0.1106, 0.7272, 0.8315], ["O", 0.6749, 0.8241, 0.9646], ["Hf", 0.4356, 0.5735, 0.9306], ["O", 0.9419, 0.9922, 0.6785], ["Hf", 0.6266, 0.6902, 0.7795], ["N", 0.6929, 0.8505, 0.631], ["O", 0.7029, 0.7279, 0.6848], ["Ta", 0.3681, 0.1949, 0.9235], ["N", 0.6346, 0.709, 0.9069], ["O", 0.3536, 0.8269, 0.6781], ["O", 0.513, 0.0016, 0.6323], ["O", 0.7658, 0.9594, 0.8634], ["Ta", 0.9054, 0.0761, 0.7703], ["Ta", 0.1857, 0.062, 0.7301], ["O", 0.1956, 0.0402, 0.69], ["O", 0.688, 0.9973, 0.6835], ["Ta", 0.1894, 0.6931, 0.6566], ["O", 0.9037, 0.1211, 0.8128], ["O", 0.0174, 0.9979, 0.6293], ["O", 0.7605, 0.2034, 0.859], ["N", 0.5053, 0.8113, 0.7828], ["N", 0.2601, 0.1971, 0.8143], ["O", 0.5272, 0.9765, 0.874], ["O", 0.8484, 0.9972, 0.9184], ["O", 0.4082, 0.5341, 0.7969], ["O", 0.1088, 0.8978, 0.8409], ["N", 0.8408, 0.6793, 0.9626], ["Ta", 0.7954, 0.8136, 0.9335], ["Ta", 0.3785, 0.692, 0.8125], ["O", 0.3412, 0.6667, 0.9629], ["O", 0.1611, 0.8158, 0.6296], ["O", 0.8574, 0.6738, 0.7284], ["O", 0.8695, 0.2847, 0.688], ["O", 0.4978, 0.9803, 0.7218], ["Ta", 0.4602, 0.8162, 0.7408], ["O", 0.6856, 0.598, 0.8104], ["O", 0.5777, 0.7296, 0.7327], ["O", 0.479, 0.9729, 0.9649]]}, "definitions": "The barrier for holes is the channel's valence edge less the insulator's, and that for electrons is the insulator's conduction edge less the channel's. By our own rule, the glass's valence edge passes over one filled level for every 20 anions, which in oxides usually puts it 0.2 to 0.7 eV under the highest, and with nitrogen can put it further. Its conduction edge passes over up to as many empty levels that are spread over fewer than ten atoms.", "run_times": ["r²SCAN and HSE06 on the channel's crystal (8 atoms): 8 s on 16 vCPUs (Intel Xeon).", "melt, quench and vibrations of the glass with PET-MAD, 6 runs (99 atoms): 874 to 940 s each on 4 vCPUs (Intel Xeon).", "r²SCAN relaxation of the glass in the DFT code, 6 runs (99 atoms): 133 to 1,050 s each on 16 vCPUs (AMD EPYC, Intel Xeon).", "levels of the glass in the DFT code, once with HSE06 and twice with dielectric-dependent PBE0, 6 runs (99 atoms): 275 to 479 s each on 16 vCPUs (AMD EPYC, Intel Xeon).", "melt and quench of the insulator on the channel with PET-MAD, 10 runs (278 atoms): 1,269 to 2,013 s each on 16 vCPUs (AMD EPYC).", "r²SCAN relaxation of the stack in the DFT code, 10 runs (374 atoms): 279 to 721 s each on 16 vCPUs (AMD EPYC, Intel Xeon)."]}